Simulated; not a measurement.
{"formula": "C10H6N6O3", "space_group": "P-1", "property": "refractive index and optical absorption", "method": {"name": "r²SCAN+rVV10 by independent particles, moved to HSE06's gap, without excitons, local fields, phonons or spin–orbit coupling", "program": "dft", "known_error": "In our tests on three crystals of molecules or rare-gas atoms the refractive index was 6 to 9% too high, partly because their relaxed cells are denser than the measured ones."}, "notes": ["Local fields, which are strong in a molecule or a molecular ion, would lower the index most along its bonds, and can halve the birefringence, though they hardly changed a carbonate's.", "The onsets rest on HSE06's gap, which is too narrow in such crystals, and leave out excitons, which lower a real edge and so take back much of that error, or reverse it. In our two tests, that gap lay 0.3 and 0.4 eV above the measured edge of absorption.", "Coordinates of k are in the reciprocal axes of the conventional cell.", "The remaining notes are on the crystal's structure and ground state.", "In a crystal of molecules, the gap in r²SCAN+rVV10 was typically 35 to 45% narrower than by G₀W₀ in our tests."], "caution": "Some of these results are doubtful; see the notes after them.", "structure": {"cell": {"a": 5.549, "b": 5.42, "c": 17.354, "alpha": 89.04, "beta": 93.35, "gamma": 90.47}, "sites": [["C", "2i", 0.0352, 0.4897, 0.1744], ["C", "2i", 0.1081, 0.4687, 0.0997], ["C", "2i", 0.1519, 0.6524, 0.2254], ["C", "2i", 0.2197, 0.452, 0.5844], ["C", "2i", 0.2943, 0.6165, 0.0747], ["C", "2i", 0.3378, 0.8011, 0.2011], ["C", "2i", 0.3574, 0.1265, 0.3], ["C", "2i", 0.406, 0.7839, 0.1249], ["C", "2i", 0.4472, 0.7566, 0.6635], ["C", "2i", 0.4519, 0.5444, 0.6122], ["H", "2i", 0.0202, 0.3373, 0.0608], ["H", "2i", 0.0442, 0.5225, 0.5967], ["H", "2i", 0.1112, 0.6241, 0.8064], ["H", "2i", 0.1039, 0.6621, 0.2848], ["H", "2i", 0.1648, 0.1483, 0.3031], ["H", "2i", 0.3493, 0.6098, 0.0161], ["O", "2i", 0.2922, 0.1278, 0.9569], ["O", "2i", 0.3542, 0.5487, 0.403], ["O", "2i", 0.4078, 0.8359, 0.8841], ["N", "2i", 0.2225, 0.2573, 0.541], ["N", "2i", 0.2391, 0.0908, 0.5041], ["N", "2i", 0.2418, 0.8605, 0.6873], ["N", "2i", 0.2982, 0.0308, 0.7367], ["N", "2i", 0.4165, 0.0487, 0.9069], ["N", "2i", 0.4568, 0.961, 0.2548]], "relaxed_in": "r²SCAN+rVV10", "starting_structure": "a measured one from the Crystallography Open Database"}, "values": {"refractive_index_at_long_wavelengths": 1.86, "electronic_permittivity": 3.48, "refractive_index_at_589_nm": 1.94, "refractive_index_at_589_nm_by_polarisation": {"at 50° from b": 1.58, "at 27° from a": 1.91, "at 40° from b": 2.27}, "birefringence_at_long_wavelengths": 0.592, "birefringence_at_589_nm": 0.687, "abbe_number": 14, "onset_of_direct_absorption_at_1_per_μm_eV": 3.25, "onset_above_band_gap_eV": 0.15, "onset_of_direct_absorption_at_10_per_μm_eV": 3.94, "direct_absorption_at_589_nm_per_μm": 0, "efficiency_of_an_ideal_solar_cell_0.5_μm_thick_by_direct_absorption_percent": 1.5}, "ground_state": {"method": "r²SCAN+rVV10", "program": "dft", "energy_above_hull_meV_per_atom": 475, "magnetic_order": "none"}, "notes_on_the_results": {"notes": ["Every transition is moved up by 0.90 eV, which makes the least direct gap 3.20 eV, as in HSE06. The band gap in HSE06 is 3.10 eV, and without phonons nothing is absorbed between the two.", "The transition across r²SCAN+rVV10's least direct gap, at the zone-boundary point k = (0, 0.5, 0.5), is forbidden or nearly so: its Kane energy 2|p|²/m is under 0.01 eV. The first transition at that point whose mean Kane energy is 1 eV or more lies 0.69 eV higher.", "Some polarisation reaches 1 per μm at 3.21 eV, but from 3.51 to 3.70 eV none does, and only at 3.95 eV do they all. The first polarisation lies at 46° from b and the last at 37° from a, 86° apart. In between, the strongest absorption falls back to 0.47 per μm, at 3.66 eV.", "Up to 10 eV, the mean ε₂, smoothed by 0.1 eV, has peaks of 4.2 at 4.3 eV, 4.6 at 5.6 eV, 3.6 at 6.7 eV and 1.8 at 9.2 eV.", "Sunlight (AM1.5G) offers 1.3 mA/cm² above the band gap of 3.10 eV, of which a film 500 nm thick on a mirror, with no reflection at its front, absorbs 0.6 by direct transitions. With only the radiative loss of a perfect absorber with that gap, a film's efficiency would be 1.5%.", "A weaker band lies below the main absorption, and the onset at 1 per μm may be either's.", "The remaining notes are on the crystal's structure and ground state.", "Its volume ends 9% smaller than in the measured structure from which it began. The calculation leaves out thermal and zero-point expansion."]}, "run_times": {"this_property": ["HSE06 single point with band energies (50 atoms, 18 k-points, bands at 7 k-points): 44 s on 32 vCPUs (Intel Xeon).", "r²SCAN+rVV10 single point with independent-particle optics (50 atoms, 32 k-points, 16-point k-mesh for the optics, 218 bands, k·p interpolation between the k-points): 48 s on 16 vCPUs (Intel Xeon).", "r²SCAN+rVV10 single point with independent-particle optics (50 atoms, 32 k-points, 1 k-point for the optics, 66 empty bands): 36 s on 16 vCPUs (Intel Xeon).", "Together these used 46 vCPU-minutes."]}}